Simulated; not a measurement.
{"material": "amorphous SiO₂/largely crystalline HfO₂ with an oxide layer of 75% Tb and 25% Pr", "family": "dipole layers between amorphous silica and largely crystalline hafnia", "design": {"dopant": "Pr", "codopant": "Tb", "share": 75}, "added_cations_1e14_per_cm2": {"Pr": 1.81, "Tb": 5.44}, "method": "Learned potentials made this structure. NEP89 quenched the two films, and PET-MAD relaxed them, and then, with every mass set to 25 u, melted the middle of the stack at 5000 K, held it at 3200 K for 4.5 ps, cooled it to 1400 K in 9 ps and then to 100 K, and relaxed it. r²SCAN in our DFT code at 500 eV (PAW, Γ point, dipole correction) then relaxed it for up to 12 steps, towards 0.12 eV/Å. Atoms tagged 0 stayed where the potentials put them, and those tagged 2 moved as one body. The undoped stacks' and crystalline oxides' values were calculated beforehand in our DFT code, with the same PAW files. A threshold shift is the vacuum step of a blank, which is the same stack with a layer of HfO₂, less this stack's. The learned potential is poor for open 4f shells, so it melted La in place of Pr, and only the DFT relaxation tells the two apart. There Pr is trivalent, with its 4f electrons held in the core, so their levels are left out of the gap. The learned potential is poor for open 4f shells, so it melted Y in place of Tb, and only the DFT relaxation tells the two apart. There Tb is trivalent, with its 4f electrons held in the core, so their levels are left out of the gap.", "check_against_measurements": "This method missed its check: for six elements, differences between mean shifts were 0.32 V off, where 0.25 was allowed and predicting no change gives 0.44. That supports a large change's direction, and not its size. The other quantities are unchecked. No measured shift was compared for Pr. No measured shift was compared for Tb.", "limits": "There is no silicon channel, gate metal or fixed charge, and the layer was put at the interface by hand. The potentials have no explicit long-range electrostatics. PET-MAD's energies favour large dipoles more than r²SCAN's do, so it probably exaggerates differences between layers. The slab's free faces can set its gap. The melt's height is fixed by an assumed volume for each oxide, which the added thickness mostly repeats.", "note": "This is one small glass. Its step scatters from glass to glass by 0.6 to 1.2 V, depending on the layer, so only the mean of many is a prediction. A state's shares are as our DFT code divides it among the atoms, and another division would give other shares.", "caution": "Some of these results are doubtful; see the notes after them.", "zero_of_the_shifts": "The blank only adds HfO₂ to HfO₂, which should shift nothing, yet its vacuum step lies 0.26 ± 0.05 V from that of the stack with no layer, for an unknown cause. So the zero of these shifts is unsure by about that much, and those from the blank were mostly more negative than the measured ones.", "threshold_shift_of_all_cells_V": {"mean": -0.464, "standard_error": 0.074, "cells": 128, "mean_from_the_stack_with_no_layer": -0.199}, "r2SCAN": {"vacuum_step_hafnia_less_silica_eV": -1.214, "slab_gap_eV": 3.875, "highest_filled_state_shares": {"O": 0.95, "Si": 0.02, "Hf": 0.0, "Tb": 0.02, "Pr": 0.0}, "lowest_empty_state_shares": {"O": 0.5, "Si": 0.0, "Hf": 0.31, "Tb": 0.06, "Pr": 0.13}, "threshold_shift_V": -0.214, "largest_force_left_eV_per_angstrom": 0.097, "dopants": {"Pr": {"effective_coordination_number": 4.85, "oxygen_bond_angstrom": 2.398, "share_of_its_oxygens_on_Si": 0.33, "share_of_its_oxygens_on_Hf": 0.67}, "Tb": {"effective_coordination_number": 5.03, "oxygen_bond_angstrom": 2.279, "share_of_its_oxygens_on_Si": 0.42, "share_of_its_oxygens_on_Hf": 0.67}}, "Si_O_Si_bridges": 43, "oxygens_on_one_Si": 10, "O_O_bonds": 0}, "structure_from_the_learned_potentials": {"cell_angstrom": [10.5, 10.5, 29.0], "elements": "O Si Si Si O O O Si O O O Si Si O Si O Si Si Si O Si O O Si O O O Si Si O O O O O Si O O Si O O Si O O O O Si O O Si O O O O Si O Si O O O Si Si O O Si O O O O O O O O O O O O O O O Hf O O O Hf O O O Hf O O Hf O Hf O O O O Hf O O O Hf O O Hf O O Hf Hf Hf O O O Hf O Hf O O O O O Hf Hf Hf Hf O O O Hf Hf O O Hf O O O Hf Hf Hf O Hf O O O Tb O O O Tb Tb Pr Tb O O O O Tb O O O Tb Pr O O", "tags": "00111100000110111001000110100110001110100111110011010100111110001101111012212111111212121221211121122221122121122121221212122111122212221121222111111111111111111111", "positions_angstrom": [[3.377, 3.662, 5.853], [4.443, 4.417, 6.836], [7.214, 6.674, 8.976], [2.428, 10.328, 13.069], [1.314, 9.353, 12.449], [9.868, 3.17, 12.388], [4.053, 10.207, 8.301], [3.452, 9.07, 7.298], [10.32, 10.194, 5.666], [0.429, 7.787, 6.949], [9.6, 4.135, 7.164], [4.486, 8.215, 12.183], [4.503, 10.156, 9.87], [0.727, 4.237, 5.209], [6.505, 4.758, 11.151], [3.051, 0.005, 10.491], [10.367, 8.881, 13.042], [1.226, 7.245, 8.298], [0.24, 4.218, 8.283], [3.456, 4.312, 13.122], [5.361, 7.169, 6.781], [0.87, 9.965, 8.121], [9.397, 2.346, 5.175], [9.583, 8.517, 10.104], [0.77, 1.291, 9.999], [4.699, 8.564, 6.394], [6.396, 1.647, 12.499], [9.644, 3.925, 5.577], [10.428, 0.563, 8.796], [4.838, 8.758, 10.688], [9.376, 10.054, 9.545], [4.219, 6.012, 6.714], [7.773, 5.666, 7.808], [6.551, 6.678, 5.789], [2.214, 1.353, 10.726], [5.397, 3.678, 10.655], [10.12, 3.706, 9.692], [0.819, 9.331, 6.621], [0.335, 3.433, 15.352], [2.749, 7.837, 8.136], [1.814, 3.294, 6.055], [9.551, 8.365, 11.727], [2.312, 1.328, 12.368], [4.664, 0.961, 14.978], [6.05, 5.039, 12.7], [2.814, 5.472, 12.204], [6.019, 4.172, 6.444], [0.948, 5.666, 8.394], [6.967, 1.013, 11.084], [5.691, 0.749, 10.054], [9.992, 1.498, 7.543], [8.382, 7.636, 9.468], [1.41, 1.772, 5.645], [3.92, 3.911, 9.943], [2.364, 9.515, 6.17], [7.235, 5.285, 6.299], [1.265, 5.638, 12.523], [3.031, 2.618, 10.237], [0.495, 7.863, 9.62], [9.159, 3.212, 10.952], [6.438, 6.298, 13.676], [4.112, 3.984, 8.361], [5.928, 7.349, 8.309], [10.37, 1.303, 5.961], [6.437, 6.084, 10.276], [8.208, 1.932, 10.498], [1.483, 3.366, 7.653], [7.455, 10.062, 11.543], [5.902, 7.762, 12.998], [8.049, 4.399, 11.104], [3.186, 5.175, 10.608], [8.346, 4.826, 5.182], [3.862, 5.6, 17.003], [3.342, 5.446, 22.007], [10.341, 0.195, 22.004], [1.399, 1.775, 20.065], [6.841, 7.973, 21.817], [6.697, 2.754, 17.826], [9.596, 10.153, 13.753], [3.214, 5.866, 18.971], [5.145, 6.469, 20.183], [2.141, 3.989, 18.563], [3.809, 7.748, 18.435], [10.342, 3.972, 23.393], [1.652, 6.48, 20.219], [8.59, 2.678, 23.764], [9.179, 7.788, 17.612], [1.591, 1.308, 22.287], [10.236, 2.504, 18.032], [5.09, 7.93, 23.772], [3.342, 3.97, 23.39], [4.987, 9.994, 17.112], [5.093, 1.308, 22.287], [10.096, 10.194, 16.797], [7.918, 3.848, 19.855], [5.78, 6.173, 15.145], [3.34, 2.719, 21.803], [0.814, 0.508, 18.509], [2.763, 8.762, 16.029], [1.595, 5.118, 23.824], [3.341, 0.192, 22.001], [8.591, 6.564, 22.304], [1.591, 2.678, 23.757], [5.857, 3.209, 15.456], [6.005, 1.285, 16.563], [8.592, 10.375, 23.821], [10.342, 5.448, 22.011], [6.952, 1.982, 19.614], [10.34, 9.228, 23.399], [10.449, 7.162, 19.345], [0.559, 9.073, 19.042], [5.091, 2.677, 23.759], [10.334, 2.723, 21.806], [5.257, 4.189, 17.094], [5.092, 5.117, 23.822], [8.214, 9.622, 17.185], [10.332, 7.975, 21.818], [8.589, 7.932, 23.779], [7.109, 0.226, 18.436], [6.84, 2.721, 21.804], [4.163, 2.255, 17.369], [8.591, 1.311, 22.289], [6.91, 5.597, 19.72], [5.094, 6.56, 22.3], [6.843, 3.97, 23.392], [8.513, 6.69, 20.15], [5.039, 1.375, 20.124], [2.879, 0.282, 18.646], [0.58, 4.423, 17.166], [3.342, 9.226, 23.396], [6.843, 5.446, 22.009], [1.593, 10.373, 23.818], [9.906, 3.25, 19.811], [5.09, 10.373, 23.818], [1.589, 7.932, 23.771], [8.593, 5.119, 23.825], [3.213, 0.238, 16.294], [3.333, 2.444, 19.254], [6.842, 9.226, 23.398], [10.024, 5.016, 18.808], [1.592, 6.561, 22.301], [6.842, 0.193, 22.004], [3.339, 7.971, 21.815], [8.807, 1.457, 20.169], [4.633, 7.722, 16.424], [3.545, 6.953, 12.393], [3.881, 9.526, 13.012], [6.68, 5.599, 17.735], [8.019, 6.451, 16.176], [0.029, 1.27, 15.186], [7.184, 9.95, 13.679], [0.686, 7.931, 16.257], [4.651, 4.13, 19.179], [1.576, 1.269, 16.811], [7.096, 8.452, 15.997], [7.728, 0.618, 15.767], [10.19, 4.994, 13.711], [10.086, 5.777, 15.942], [8.04, 6.216, 13.914], [1.981, 0.272, 14.559], [4.876, 2.807, 13.554], [4.419, 9.38, 19.701], [0.027, 7.754, 14.186], [1.349, 6.432, 17.736]]}, "structure_after_r2SCAN": {"cell_angstrom": [10.5, 10.5, 29.0], "elements": "O Si Si Si O O O Si O O O Si Si O Si O Si Si Si O Si O O Si O O O Si Si O O O O O Si O O Si O O Si O O O O Si O O Si O O O O Si O Si O O O Si Si O O Si O O O O O O O O O O O O O O O Hf O O O Hf O O O Hf O O Hf O Hf O O O O Hf O O O Hf O O Hf O O Hf Hf Hf O O O Hf O Hf O O O O O Hf Hf Hf Hf O O O Hf Hf O O Hf O O O Hf Hf Hf O Hf O O O Tb O O O Tb Tb Pr Tb O O O O Tb O O O Tb Pr O O", "tags": "00111100000110111001000110100110001110100111110011010100111110001101111012212111111212121221211121122221122121122121221212122111122212221121222111111111111111111111", "positions_angstrom": [[3.377, 3.662, 5.853], [4.443, 4.417, 6.836], [7.247, 6.714, 8.935], [2.268, 10.523, 12.999], [1.148, 9.649, 12.243], [9.889, 3.118, 12.438], [4.053, 10.207, 8.301], [3.452, 9.07, 7.298], [10.32, 10.194, 5.666], [0.429, 7.787, 6.949], [9.6, 4.135, 7.164], [4.305, 8.403, 12.163], [4.488, 10.304, 9.846], [0.727, 4.237, 5.209], [6.519, 4.86, 11.201], [3.078, 0.276, 10.452], [10.279, 9.024, 12.903], [1.226, 7.245, 8.298], [0.24, 4.218, 8.283], [3.294, 4.554, 12.974], [5.361, 7.169, 6.781], [0.87, 9.965, 8.121], [9.397, 2.346, 5.175], [9.58, 8.543, 10.046], [0.749, 1.377, 9.957], [4.699, 8.564, 6.394], [6.344, 1.718, 12.417], [9.644, 3.925, 5.577], [10.428, 0.563, 8.796], [4.75, 8.919, 10.691], [9.378, 10.093, 9.55], [4.219, 6.012, 6.714], [7.773, 5.666, 7.808], [6.551, 6.678, 5.789], [2.168, 1.561, 10.701], [5.359, 3.819, 10.701], [10.075, 3.782, 9.716], [0.819, 9.331, 6.621], [0.285, 3.859, 15.148], [2.749, 7.837, 8.136], [1.814, 3.294, 6.055], [9.47, 8.38, 11.652], [2.262, 1.541, 12.343], [4.448, 1.297, 14.811], [5.944, 5.243, 12.683], [2.668, 5.683, 12.019], [6.019, 4.172, 6.444], [0.948, 5.666, 8.394], [6.941, 1.09, 11.006], [5.677, 0.9, 9.95], [9.992, 1.498, 7.543], [8.414, 7.713, 9.312], [1.41, 1.772, 5.645], [3.905, 4.087, 9.934], [2.364, 9.515, 6.17], [7.235, 5.285, 6.299], [1.088, 5.759, 12.15], [2.902, 2.902, 10.301], [0.501, 7.882, 9.612], [9.163, 3.237, 11.003], [6.299, 6.513, 13.642], [4.112, 3.984, 8.361], [5.928, 7.349, 8.309], [10.37, 1.303, 5.961], [6.58, 6.149, 10.291], [8.192, 2.015, 10.462], [1.483, 3.366, 7.653], [7.382, 10.116, 11.407], [5.685, 7.958, 13.021], [8.038, 4.401, 11.339], [3.243, 5.446, 10.467], [8.346, 4.826, 5.182], [3.677, 6.04, 16.829], [3.197, 5.993, 21.79], [10.196, 0.742, 21.787], [1.244, 2.284, 19.85], [6.695, 8.52, 21.6], [6.551, 3.254, 17.571], [9.438, 10.21, 13.673], [3.097, 6.341, 18.804], [4.99, 6.969, 19.998], [2.004, 4.484, 18.416], [3.692, 8.199, 18.268], [10.196, 4.519, 23.176], [1.515, 7.005, 20.013], [8.445, 3.226, 23.547], [9.066, 8.282, 17.389], [1.446, 1.856, 22.069], [10.108, 3.011, 17.818], [4.945, 8.478, 23.555], [3.197, 4.518, 23.172], [4.861, 10.455, 17.003], [4.948, 1.855, 22.07], [9.916, 10.721, 16.577], [7.784, 4.349, 19.606], [5.677, 6.349, 15.124], [3.195, 3.267, 21.586], [0.638, 1.028, 18.269], [2.689, 9.157, 15.942], [1.45, 5.666, 23.606], [3.196, 0.74, 21.784], [8.446, 7.111, 22.087], [1.445, 3.225, 23.54], [5.681, 3.555, 15.201], [5.848, 1.74, 16.361], [8.446, 10.922, 23.603], [10.197, 5.995, 21.794], [6.823, 2.498, 19.374], [10.195, 9.775, 23.182], [10.312, 7.654, 19.114], [0.41, 9.574, 18.781], [4.946, 3.224, 23.542], [10.189, 3.271, 21.588], [5.138, 4.683, 16.794], [4.947, 5.664, 23.605], [8.072, 10.102, 16.956], [10.187, 8.522, 21.601], [8.443, 8.479, 23.562], [7.028, 0.755, 18.194], [6.695, 3.268, 21.587], [4.014, 2.735, 17.151], [8.446, 1.858, 22.072], [6.746, 6.072, 19.547], [4.948, 7.107, 22.083], [6.698, 4.518, 23.175], [8.356, 7.187, 19.928], [4.913, 1.863, 19.901], [2.706, 0.779, 18.434], [0.494, 4.872, 16.967], [3.196, 9.774, 23.179], [6.698, 5.994, 21.792], [1.447, 10.921, 23.6], [9.789, 3.76, 19.594], [4.945, 10.92, 23.601], [1.443, 8.479, 23.554], [8.448, 5.666, 23.607], [3.063, 0.637, 16.164], [3.216, 2.943, 19.026], [6.696, 9.773, 23.181], [9.895, 5.516, 18.588], [1.446, 7.108, 22.084], [6.697, 0.74, 21.787], [3.194, 8.518, 21.598], [8.673, 1.983, 19.955], [4.56, 8.139, 16.306], [3.312, 7.182, 12.321], [3.705, 9.708, 12.983], [6.493, 6.109, 17.582], [7.939, 6.843, 16.088], [-0.103, 1.706, 14.843], [7.065, 10.117, 13.588], [0.587, 8.427, 16.066], [4.545, 4.612, 18.964], [1.418, 1.731, 16.557], [6.942, 8.835, 15.815], [7.527, 1.006, 15.498], [10.074, 5.337, 13.558], [9.963, 6.155, 15.77], [7.902, 6.573, 13.813], [1.727, 0.421, 14.461], [4.719, 2.999, 13.32], [4.172, 9.894, 19.559], [0.127, 7.884, 13.983], [1.211, 6.928, 17.538]]}, "notes_on_the_results": {"known_limit": "Where our DFT code holds a lanthanide's 4f shell in the core, it uses pslibrary's PAW files with an added f projector. That projector was set by agreement with VASP, so a repeat in VASP isn't wholly independent. "}, "run_times": ["melt and quench of 2 cells with the learned potential PET-MAD, 64 runs (164 atoms): 2,642 to 5,636 s each on 4 vCPUs (AMD EPYC, Intel Xeon).", "r²SCAN relaxation in our DFT code, 128 runs (164 atoms): 145 to 1,518 s each on 16 vCPUs (AMD EPYC, Intel Xeon).", "HSE06 single point in our DFT code, 4 runs (164 atoms): 459 to 726 s each on 16 vCPUs (AMD EPYC)."]}